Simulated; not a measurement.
{"material": "amorphous Ta₆₀Si₂₀N₂₀", "nominal_atomic_percent": {"N": 20, "Si": 20, "Ta": 60}, "how_its_cells_were_made": "The learned potential PET-MAD-S 1.6 cooled 6 melts of about 100 atoms (starting temperature 4300 to 4400 K) at 94 to 98 K/ps, with its pressure corrected to DFT's, to 45% of their starting temperature, and then to 300 K in a few ps. VASP, in r²SCAN at one k-point, without spin, then relaxed each glass's atoms and volume at 0 K. Springs keep nitrogen atoms from pairing while a cell is hot, so a real melt might lose that nitrogen as gas. So fast a quench leaves more disorder than a real glass has, and the composition may really crystallise or unmix. A quench can leave far fewer Si–N bonds than a sputtered film has.", "cell": "Number 3 of 6. One cell's values scatter about the glass's.", "atoms_in_the_cell": {"N": 20, "Si": 20, "Ta": 60}, "structure": {"method": "A learned potential's quench, relaxed in r²SCAN by VASP.", "cubic_cell_side_angstrom": 11.408, "positions_angstrom": {"N": [[0.7, 8.49, 3.35], [0.31, 3.51, 1.31], [6.05, 1.18, 7.05], [7.96, 10.37, 7.76], [5.53, 10.06, 5.72], [2.87, 4.38, 0.7], [0.21, 2.31, 3.92], [3.3, 6.6, 6.08], [2.32, 9.17, 6.9], [2.96, 1.79, 10.99], [9.66, 0.58, 2.3], [2.76, 11.24, 8.73], [8.13, 4.3, 0.72], [5.73, 2.01, 9.81], [10.02, 5.7, 8.03], [5.24, 0.76, 0.66], [0.44, 5.57, 3.74], [10.29, 9.68, 8.77], [8.97, 10.44, 11.38], [11.27, 7.99, 7.01]], "Si": [[8.61, 2.16, 6.62], [5.73, 9.76, 10.48], [1.78, 4.27, 6.63], [3.31, 2.05, 5.73], [6.45, 6.94, 5.72], [6.6, 4.99, 8.93], [3.74, 2.38, 3.4], [11.14, 2.42, 9.16], [6.11, 4.3, 3.69], [1.58, 8.23, 10.05], [0.42, 6.07, 10.83], [1.31, 10.73, 1.26], [5.68, 5.36, 0.1], [3.14, 7.25, 1.78], [8.64, 5.76, 4.89], [9.0, 9.54, 4.36], [4.7, 7.09, 3.68], [10.03, 6.66, 1.09], [0.58, 0.26, 6.27], [3.12, 4.34, 8.76]], "Ta": [[9.02, 3.82, 8.51], [4.76, 6.29, 7.65], [5.83, 2.17, 5.22], [5.73, 7.55, 1.34], [10.55, 4.0, 3.19], [3.32, 0.75, 1.4], [8.21, 3.1, 4.27], [1.31, 0.54, 10.37], [10.39, 7.24, 3.56], [5.83, 7.41, 9.84], [9.95, 0.25, 8.0], [7.96, 5.63, 2.3], [6.46, 8.88, 4.02], [6.28, 8.96, 7.45], [5.1, 2.89, 7.99], [3.2, 6.18, 10.68], [4.65, 11.32, 4.21], [4.09, 4.9, 2.29], [7.73, 0.05, 3.09], [7.2, 0.15, 0.13], [2.71, 9.46, 3.11], [1.76, 3.79, 4.2], [8.61, 2.33, 1.67], [3.37, 9.29, 0.2], [7.19, 0.8, 8.73], [11.37, 1.54, 1.66], [8.29, 9.34, 9.6], [0.96, 10.05, 8.24], [0.42, 4.8, 8.65], [1.5, 3.35, 10.98], [9.48, 1.16, 10.6], [8.4, 8.91, 1.53], [11.15, 2.77, 6.26], [4.35, 0.06, 7.12], [10.0, 0.92, 4.56], [1.63, 0.66, 3.89], [10.75, 10.23, 2.73], [10.64, 7.53, 9.02], [7.39, 11.24, 5.91], [0.76, 8.11, 1.18], [8.11, 6.17, 10.79], [2.09, 6.71, 4.32], [5.88, 2.09, 2.08], [3.91, 8.68, 5.75], [6.9, 4.48, 6.35], [4.34, 0.5, 10.03], [1.77, 7.14, 7.36], [3.63, 9.11, 8.76], [10.11, 4.12, 0.04], [8.18, 6.66, 7.84], [9.4, 8.94, 6.86], [7.22, 3.22, 10.66], [5.51, 10.31, 1.78], [1.27, 5.32, 1.74], [10.96, 5.86, 6.06], [4.37, 3.3, 11.0], [0.75, 9.14, 5.35], [4.13, 4.76, 5.34], [1.95, 1.77, 7.91], [10.88, 9.95, 10.91]]}}, "density": {"method": "The volume that VASP's r²SCAN gave after the learned potential's quench.", "known_error": "Against 31 measured amorphous metals it was 3% high on average, and its root-mean-square error in a change was 9%.", "g_per_cm3": 13.1}, "resistivity": {"method": "Calculated by the Kubo–Greenwood formula, in r²SCAN without spin, by our plane-wave PAW DFT code, at 500 eV on a shifted 3×3×3 mesh. The formula's delta function is broadened to a half-width of 0.1 eV at 1/e of its height. The conductivity is averaged over the axes. The structure is VASP's relaxed one, with no thermal motion, so the temperature enters only by the Fermi function. Spin–orbit coupling, localisation beyond the cell, and a real sample's impurities, voids and surfaces are left out.", "known_error": "It narrowly missed our bar on 93 measured amorphous metals with under 40% of Mn, Fe and Co. It was about 10% low on average, and the root-mean-square error of the logarithm was 26% (32% among films), against 53% for one constant. By a split made afterwards, the 71 that are based on transition metals give 21% against 28%, with 83% of clearly different pairs in the right order, where our bar is 85%. All ten that measure over 300 µΩ cm came out at 0.4 to 0.7 of that. Only one of the 93 held nitrogen, and none was a boride or phosphide of an early transition metal.", "at_300_k_microohm_cm": 197.0, "at_other_broadenings_microohm_cm": {"0.05 eV": 210.0, "0.2 eV": 199.0, "0.4 eV": 185.0}, "notes_on_the_results": {"cautions": ["Among the checked alloys that were calculated at 100 to 200 µΩ cm, one constant did as well as this method (22%), so a small difference from another such alloy may not be real."]}}, "density_of_states": {"method": "Our sums over the same levels, in r²SCAN without spin, by our plane-wave PAW DFT code, each broadened by exp(−x²/s²) with s = 0.15 eV, and counting both spins.", "known_error": "It wasn't checked against measurements. A measured Sommerfeld coefficient is larger than the bare one, by the electrons' coupling to vibrations and spins.", "at_the_fermi_level_per_ev_and_atom": 0.43}, "run_times": ["r²SCAN ground state and Kubo–Greenwood sums in our DFT code (100 atoms): 177 s on 16 vCPUs (AMD EPYC)."]}